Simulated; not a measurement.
{"property": "migration barrier of a dopant or an impurity", "host": "Y3Al5O12", "host_structure": "garnet", "guest": "Zr", "defect": "interstitial Zr", "charge": 2, "unpaired_electrons": 0, "choice_of_charge": "A rough first look in r²SCAN tried the charges +4, +3 and +2. This one was taken as the lowest of those over part of the gap. It needn't be the stable one at a given Fermi level.", "definition": "The highest point of the lowest path that was found on which the guest can travel without end in at least one direction, counted from the defect's lowest form (a form is a relaxed local minimum), at a fixed charge and spin. As for diffusion in equilibrium, the path needn't pass through that form, though a guest that starts there has to get out of it first. The guest may take a host atom's site while that atom stays beside it (within 3.3 Å for the lowest form, unless the path has a lower one, and about 4.7 Å on the way, or 0.3 Å more in the larger cell). It leaves out the energy to form the defect, and any trapping at others.", "method": "Plane-wave PAW DFT in our DFT code, on the host's r²SCAN lattice, with the supercell fixed and all atoms free. Forms were relaxed from many starts and joined by climbing-image elastic bands, in r²SCAN at 420 eV, in 80 sites with one mean-value k-point. The search then went on from its low forms and hops in 320 sites with the Γ point. In all it took 516 relaxations and 431 bands in r²SCAN. r²SCAN's barrier is from single points on the deciding structures, at 520 eV with one mean-value k-point. HSE06's adds to each of those the change from r²SCAN to HSE06 in the 80-site cell, where both relaxed the forms and the bands. HSE06 had no search of its own. The barrier has no spin polarisation. Single points at 420 eV, with the searches' k-points, then tested the lowest form and the highest saddle against r²SCAN's triplet and, if that lay under 2.5 eV above, against a start with opposite spins. Warnings about magnetism can come from those. A charged cell has a uniform background, and no correction, which would nearly cancel in a barrier. There is no zero-point, thermal, spin–orbit or added dispersion term.", "known_errors": "Against measured barriers of interstitials, r²SCAN missed 13 in covalent semiconductors, mostly silicon, by 0.11 eV on average (at worst 0.75 too low); 5 of H, Li and He in TiO₂, SnO₂ and In₂O₃ by 0.42 eV on average (at worst 1.15 too low); and 10 loosely measured ones, most in nitrides, by 0.43 eV on average (at worst 1.15 too low). HSE06 did about as well. None was of a halogen or in HfO₂, ZrO₂ or Al₂O₃, and a measured barrier can include trapping or be along a harder direction. The search can miss a lower form or path. A second one, with other random starts and twice the effort, moved 3 of 97 barriers by over 0.1 eV. VASP, on the same structures, came within 0.02 eV of 18 r²SCAN barriers of closed-shell defects in hosts with a gap, on average, and 0.11 at worst.", "doubts": ["Some of these results are doubtful; see the notes after them."], "migration_barrier_eV": {"r2SCAN": 2.19, "HSE06": 2.26}, "r2SCAN_barrier_is_for_travel": "in all three dimensions", "directions": {"about": "These are r²SCAN's as relaxed, and those by extent count from form A. Directions and planes are in the conventional cell, and stand for their equivalents, which together may span more dimensions than one path does. All but the lowest had a lighter search, and so are upper bounds.", "r2SCAN_barriers_by_extent_of_travel_eV": {"in all three dimensions": 2.19}, "if_it_never_rests_on_a_host_site": {"r2SCAN_barrier_eV": 1.01, "from_a_form_whose_r2SCAN_energy_is_eV": 1.19, "which_is": "Zr between the sites, with a displaced Al atom 2.5 Å from it. Nearest to the guest are 2 O at 1.97 to 1.98 Å and 2 O at 2.19 to 2.23 Å."}}, "path": {"about": "Structures and energies here are r²SCAN's as relaxed, before the final single points, and energies count from form A. A letter stands for all of a form's copies by symmetry, and a hop may be taken either way. Up to five of the lowest forms are listed, with those on the path. Other atoms than those named may lie well off their sites.", "forms": {"A": {"r2SCAN_energy_eV": 0.0, "is": "Zr on a site of Al, with a displaced Al atom 2.8 Å from it. Nearest to the guest are 6 O at 2.09 to 2.18 Å."}, "B": {"r2SCAN_energy_eV": 0.38, "is": "Zr on a site of Al, with a displaced Al atom 2.9 Å from it. Nearest to the guest are 6 O at 2.08 to 2.16 Å."}, "C": {"r2SCAN_energy_eV": 0.86, "is": "Zr on a site of Al, with a displaced Al atom 3.0 Å from it. Nearest to the guest are 6 O at 2.10 to 2.16 Å."}, "D": {"r2SCAN_energy_eV": 0.96, "is": "Zr on a site of Al, with a displaced Al atom 2.8 Å from it. Nearest to the guest are 6 O at 2.08 to 2.23 Å."}, "E": {"r2SCAN_energy_eV": 0.98, "is": "Zr on a site of Al, with a displaced Al atom 3.0 Å from it. Nearest to the guest are 6 O at 2.09 to 2.19 Å."}, "F": {"r2SCAN_energy_eV": 1.19, "is": "Zr between the sites, with a displaced Al atom 2.5 Å from it. Nearest to the guest are 2 O at 1.97 to 1.98 Å and 2 O at 2.19 to 2.23 Å."}, "G": {"r2SCAN_energy_eV": 1.23, "is": "Zr between the sites. Nearest to the guest are 6 O at 2.05 to 2.52 Å."}, "H": {"r2SCAN_energy_eV": 1.32, "is": "Zr between the sites, with a displaced Al atom 2.5 Å from it. Nearest to the guest are 3 O at 1.96 to 2.13 Å and 2 O at 2.33 Å."}, "I": {"r2SCAN_energy_eV": 1.4, "is": "Zr between the sites. Nearest to the guest are 1 O at 1.95 Å and 5 O at 2.17 to 2.42 Å."}, "J": {"r2SCAN_energy_eV": 1.43, "is": "Zr between the sites. Nearest to the guest are 6 O at 1.98 to 2.46 Å."}, "K": {"r2SCAN_energy_eV": 1.58, "is": "Zr between the sites, with a displaced Al atom 2.6 Å from it. Nearest to the guest are 3 O at 1.95 to 2.05 Å and 1 O at 2.30 Å."}, "L": {"r2SCAN_energy_eV": 1.99, "is": "Zr between the sites, with a displaced Al atom 2.6 Å from it. Nearest to the guest are 2 O at 1.93 to 2.01 Å and 3 O at 2.23 to 2.41 Å."}}, "hops": [{"hop": 1, "between": ["K", "F"], "largest_moves": "Al by 1.2 Å", "r2SCAN_energies_along_it_eV": [1.58, 1.66, 1.79, 1.39, 1.19]}, {"hop": 2, "between": ["H", "K"], "largest_moves": "Al by 1.0 Å", "r2SCAN_energies_along_it_eV": [1.32, 1.55, 1.74, 1.65, 1.58]}, {"hop": 3, "between": ["I", "H"], "largest_moves": "Al by 0.8 Å", "r2SCAN_energies_along_it_eV": [1.4, 1.44, 1.59, 1.44, 1.32]}, {"hop": 4, "between": ["I", "L"], "largest_moves": "Zr by 1.0 Å", "r2SCAN_energies_along_it_eV": [1.4, 1.4, 1.42, 1.94, 2.05, 1.99]}, {"hop": 5, "between": ["J", "L"], "largest_moves": "Zr by 1.1 Å", "r2SCAN_energies_along_it_eV": [1.43, 1.69, 2.19, 2.05, 1.99], "is_the_highest": true, "its_moments_or_occupations_change_on_the_way": true}, {"hop": 6, "between": ["J", "G"], "largest_moves": "Al by 0.9 Å", "r2SCAN_energies_along_it_eV": [1.43, 1.49, 1.64, 1.4, 1.23]}, {"hop": 7, "between": ["G", "I"], "largest_moves": "Al by 1.2 Å and Zr by 0.6 Å", "r2SCAN_energies_along_it_eV": [1.23, 1.61, 1.38, 1.41, 1.39, 1.4]}, {"hop": 8, "between": ["F", "J"], "largest_moves": "O by 1.1 Å and Zr by 0.4 Å", "r2SCAN_energies_along_it_eV": [1.19, 1.4, 1.66, 2.1, 1.73, 1.43]}], "a_sequence_of_hops_that_repeats": [1, 2, 3, 4, 5, 6, 7, 4, 5, 8], "at_the_highest_saddle": "Nearest to the guest are 4 O at 1.92 to 2.36 Å.", "r2SCAN_top_of_the_lowest_path_found_that_passes_through_A_as_relaxed_eV": 2.37}, "other_spins_with_energies_over_this_lowest_form": [{"unpaired_electrons": 2, "lowest_form_eV": {"r2SCAN": 0.6, "HSE06": 0.7}, "top_of_its_path_eV": {"r2SCAN": 1.94, "HSE06": 2.12}}], "r2SCAN_as_relaxed_by_sites_in_the_supercell_eV": {"80": 2.12, "320": 2.19, "80, for the larger cell's form and saddle": 2.04}, "structures": {"about": "The cells are the host's r²SCAN ones. The atoms are those within 4.5 Å of the guest, in Å from it, as r²SCAN relaxed them. The saddle needn't lie beside the lowest form.", "space_group": "Ia-3d (230)", "conventional_cell_ang": [[12.009, 0.0, 0.0], [0.0, 12.009, 0.0], [0.0, 0.0, 12.009]], "supercell_ang": [[12.009, 12.009, 0.0], [12.009, -12.009, 0.0], [-12.009, 0.0, -12.009]], "lowest_form": ["Zr 0.00 0.00 0.00", "O -1.95 0.49 0.59", "O 1.92 -0.21 -0.80", "O 0.52 0.25 2.04", "O -0.94 -1.85 -0.57", "O -0.42 0.75 -1.99", "O 0.63 2.07 0.20", "Al 1.32 -1.40 2.08", "Al -0.08 -2.93 -1.66", "Y -1.58 0.20 3.01", "Al 3.15 -1.31 -0.19", "Y -3.20 -1.34 -0.12", "Y -0.55 -3.20 1.24", "Al -0.05 3.21 1.39", "Y 3.03 1.74 -0.15", "Y 1.45 0.21 -3.19", "Al -3.10 1.67 -0.10", "Al -1.58 0.15 -3.17", "Y -0.04 3.21 -1.63", "O 1.14 -2.24 -2.73", "O 2.67 -2.34 1.19", "Al 1.60 0.92 3.33", "O -1.30 2.60 2.49", "O 2.77 1.54 2.17", "O -2.72 -1.05 -2.55", "O -2.45 2.77 -1.32", "O -1.33 -2.21 3.22", "O 0.58 -4.09 -0.49", "O 2.43 -0.75 3.44", "O 4.25 -0.16 0.50", "O -3.48 -1.04 2.31", "O -2.72 -3.23 1.11", "O -4.31 0.55 -0.73", "O -0.43 -0.46 -4.37", "O 3.33 1.41 -2.55", "O 0.16 0.96 4.32", "O -0.68 4.41 0.25", "O 2.36 3.58 -1.37"], "highest_saddle": ["Zr 0.00 0.00 0.00", "O 1.31 -0.54 -1.30", "O -1.34 -0.71 1.39", "O -0.49 2.09 -0.16", "O 1.62 1.45 0.91", "O -1.31 -1.83 -1.06", "Al -1.16 -2.27 0.59", "Al -0.07 2.10 1.78", "Al -1.64 1.75 -1.52", "O 0.45 -2.55 1.19", "O -2.74 0.54 -0.84", "Y 1.52 1.97 -1.67", "O -0.44 1.27 -2.71", "Y -0.07 -1.24 -2.96", "Y 0.08 -1.13 3.06", "Al 2.86 0.28 1.54", "O -1.87 2.11 2.16", "Al 2.99 -1.21 -1.51", "O 0.28 1.26 3.36", "O 3.51 -0.82 0.32", "Al -3.17 -1.21 -1.48", "Y -3.30 0.24 1.72", "O 2.36 -0.85 2.80", "O 3.33 0.64 -2.13", "O 2.54 -2.99 -0.84", "O -3.81 -1.60 0.35", "O -2.50 -0.84 -3.23", "O 0.52 3.74 1.92", "Y 2.94 -2.71 1.54", "O 2.35 -1.60 -3.27", "O -2.08 -3.69 0.97", "O -2.91 -1.72 2.91"]}, "notes_on_the_results": {"doubts": ["At the highest saddle the closed shell isn't the lowest electronic state. With opposite spins free to part, and no net moment, a single point is lower in r²SCAN by 0.11 eV; in HSE06, on r²SCAN's structure in the smaller cell, by 0.05 eV; in HSE06, at its own highest saddle in the smaller cell, by 0.05 eV. The barrier as calculated is the closed shell's, and so may be too high, though another hop, which wasn't tested, could limit its fall.", "If the spin changes on the way, to 2 unpaired electrons, the barrier in r²SCAN could be as low as 1.94 eV. The crossing between the spins wasn't calculated.", "If the spin changes on the way, to 2 unpaired electrons, the barrier in HSE06 could be as low as 2.12 eV. The crossing between the spins wasn't calculated."]}, "warnings_in_any_run_including_those_set_aside": {"cutoff_below_recommended": "The cutoff of 420 eV is below the recommended 500 eV.", "changed_orbitals": "An atom's p, d or f electrons moved to other orbitals or atoms between two SCF runs.", "changed_spin": "The magnetic moment of an atom or the cell changed by 0.5 Bohr magnetons between two SCF runs.", "lost_moment": "An atom or the cell lost its initial magnetic moment.", "neb_electronic_states": "The barrier may be based on energies from two different electronic states.", "neb_end_point": "The first end point is at least 0.092 eV higher than another geometry on the same side of the energy maximum, so the barrier from this end point is underestimated.", "barrier_in_doubt": "The path is highest at an end point, so it has no barrier, to the accuracy of force_tolerance."}, "run_times": ["a first look at one charge, with several r²SCAN relaxations side by side, in our DFT code (81 atoms): 217 s on 16 vCPUs (AMD EPYC).", "a stretch of the search, which is many r²SCAN relaxations and elastic bands, in our DFT code, 18 runs (81 to 321 atoms): 1,130 to 7,947 s each on 16 vCPUs (AMD EPYC).", "r²SCAN single point, in our DFT code, 6 runs (81 atoms): 11 to 19 s each on 16 vCPUs (AMD EPYC).", "r²SCAN single point, at the higher cutoff and on the finer mesh, in our DFT code, 10 runs (321 atoms): 84 to 192 s each on 16 vCPUs (AMD EPYC).", "relaxations in r²SCAN and then in HSE06, in our DFT code, 2 runs (81 atoms): 58 to 145 s each on 16 vCPUs (AMD EPYC).", "elastic bands in r²SCAN and then in HSE06, with their ends' relaxations, in our DFT code, 8 runs (81 atoms): 413 to 1,188 s each on 16 vCPUs (AMD EPYC).", "HSE06 single point, in our DFT code, 2 runs (81 atoms): 38 to 74 s each on 16 vCPUs (AMD EPYC).", "r²SCAN single points that test a closed shell against spin-polarised states, in our DFT code (321 atoms): 293 s on 16 vCPUs (AMD EPYC).", "r²SCAN and HSE06 single points that test a closed shell against spin-polarised states, in our DFT code, 2 runs (81 atoms): 254 to 311 s each on 16 vCPUs (AMD EPYC)."]}